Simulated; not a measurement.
{"formula": "PdPuS2", "space_group": "P2_1/c", "property": "relaxed structure and formation energy", "method": {"name": "r²SCAN", "program": "dft", "known_error": "On compounds of Pa to Cm in our tests, with or without rVV10, it missed over 50 measured formation enthalpies by 0.07 to 0.08 eV per atom and 147 volumes by 2.2% on average."}, "notes": ["A learned potential took the relaxation's first steps, and DFT finished it. No distortion of lower symmetry was looked for, except any that an order of spins or orbitals brings, so the crystal may be unstable against one.", "The values with spin–orbit coupling rest on a further run, with no atom moved and the spins started along c. All the others leave it out. With Pa to Cm we haven't tested the coupling's effect on the formation energy against measurement, and it can differ much between functionals and between programs.", "The hull is built from a list of measured and predicted phases of these elements, in the same method. Most of those were relaxed by a learned potential and then loosely by DFT, which in a few left the potential's cell as it was.", "In our tests the cohesive energies of 22 transition metals missed by 0.4 eV per atom on average, and a compound carries its elements' errors in proportion.", "In our tests the cohesive energies of Th to Cm missed by up to 1 eV per atom.", "The density takes Pu's mass number as 244.", "A label such as S1 counts that element's sites, in the structure's order.", "Our list of phases has no other structure of this formula, so none was compared.", "A partly filled 5f shell has several states in r²SCAN, and a calculation can end in one that is up to 0.1 eV per atom above the lowest, with another gap and another ranking of the magnetic orders. In our tests, r²SCAN's volumes for metals with moments on plutonium ran from 6% too small to 10% too large.", "The moments on plutonium are the spins alone, without the orbital moment, which opposes the spin and is usually as large or larger. The real moments on plutonium, and their order, may be quite different, and in many such metals they vanish. With five 5f electrons plutonium's real moment is about 1 μB at most, and with six it is zero, so a larger spin here doesn't mean a larger real moment.", "Plutonium has no stable isotope, so this crystal is radioactive.", "r²SCAN can give a metal moments that are too large, or that the real one lacks, and can choose the wrong order."], "caution": "Some of these results are doubtful; see the notes after them.", "structure": {"cell": {"a": 6.756, "b": 6.846, "c": 6.893, "beta": 99.75}, "sites": [["Pd", "4e", 0.2237, 0.0752, 0.2005], ["Pu", "4e", 0.2915, 0.5491, 0.1958], ["S", "4e", 0.0637, 0.6764, 0.8491], ["S", "4e", 0.4208, 0.2362, 0.9892]], "relaxed_in": "r²SCAN", "before_relaxation": {"source": "a calculated one from the Alexandria database", "space_group": "P2_1/c", "cell": {"a": 6.654, "b": 6.816, "c": 6.833, "beta": 99.52}, "sites": [["Pd", "4e", 0.2135, 0.0686, 0.1936], ["Pu", "4e", 0.2904, 0.55, 0.1946], ["S", "4e", 0.0618, 0.6838, 0.8534], ["S", "4e", 0.4207, 0.2373, 0.9852]]}}, "values": {"formation_energy_eV_per_atom": -1.418, "energy_above_hull_meV_per_atom": 78, "cohesive_energy_eV_per_atom": 4.73, "band_gap_eV": 0.0, "states_at_fermi_level_per_eV_per_atom": 0.6, "unenhanced_sommerfeld_coefficient_mJ_per_K2_per_mol_of_atoms": 1.42, "density_g_per_cm3": 8.76, "volume_Å3_per_atom": 19.64, "magnetic_order": "antiferromagnetic", "kind_of_order_is_decided_in_this_method": true, "net_moment_μB_per_formula_unit": 0.0, "formation_energy_with_spin_orbit_eV_per_atom": -1.401, "band_gap_with_spin_orbit_eV": 0.0, "states_at_fermi_level_with_spin_orbit_per_eV_per_atom": 0.65, "dimensions_of_bonding": 3, "is_polar": false, "nearest_neighbours_Å": {"Pd–S": 2.36, "Pu–S": 2.75}, "neighbours": {"Pd": "4 S at 2.36 to 2.56 Å and 2 Pu at 3.24 and 3.28 Å [PdS₄, with angles of 88 to 160°]", "Pu": "7 S at 2.75 to 2.95 Å and 2 Pd at 3.24 and 3.28 Å", "S1": "2 Pd at 2.36 and 2.56 Å and 3 Pu (1 at 2.75, 1 at 2.76 and 1 at 2.83 Å)", "S2": "2 Pd at 2.40 and 2.55 Å and 4 Pu at 2.79 to 2.95 Å"}, "shortest_distances_of_other_pairs_Å": {"Pd–Pd": 3.87}, "lowest_mixture_of_other_formulas": [{"formula": "Pu2S3", "space_group": "Pnma", "share_of_atoms": 0.5, "formation_energy_eV_per_atom": -2.167, "structure_is_by_analogy": true}, {"formula": "Pd3PuS4", "space_group": "Pm-3n", "share_of_atoms": 0.4, "formation_energy_eV_per_atom": -1.032, "structure_is_from": "Alexandria"}, {"formula": "Pd", "share_of_atoms": 0.1}], "energy_above_that_mixture_meV_per_atom": 78}, "notes_on_the_results": {"notes": ["The states at the Fermi level are averaged over about 0.1 eV. Its bands overlap so little that this average may be what gives it most of them, so they and the Sommerfeld coefficient are only rough.", "Through its 4 S, Pd shares a face with 1 Pu, edges with 3 Pu, and corners with 4 Pd (Pd–S–Pd 116 to 145°) and 5 Pu. Through its 7 S, Pu shares a face with 1 Pd, edges with 3 Pd and 7 Pu, and corners with 5 Pd and 4 Pu.", "The formation energy is relative to fcc Pd (ferromagnetic in r²SCAN, unlike the real metal; the moments lower that metal by about 10 meV per Pd atom), distorted δ-Pu (not its usual form, antiferromagnetic in r²SCAN, unlike the real metal) and orthorhombic S₈.", "Any gap is under 0.05 eV, as the valence and conduction bands touch or nearly do. They are at most 0.01 eV apart. DFT can miss strong correlation in the 5f bands of plutonium, so the real states at the Fermi level may be quite different."]}, "run_times": {"relaxation_and_ground_state": ["The learned potential PET-OMat, first guess at the structure, which DFT may not use (16 atoms): 12 s on 4 vCPUs (AMD EPYC).", "r²SCAN single point (16 atoms, 36 k-points, spin-polarised): 1.9 min on 4 vCPUs (Intel Xeon).", "r²SCAN single point, 18 runs (spin-polarised): from 85 s to 12 min (both of those: 32 atoms, 72 k-points, light settings) on 16 vCPUs (Intel Xeon), summing to 82 min.", "r²SCAN single point, 2 runs (spin-polarised): 8.0 min (16 atoms, 280 k-points) and 78 min (64 atoms, 48 k-points, light settings) on 32 vCPUs (Intel Xeon).", "r²SCAN relaxation, 2 runs (spin-polarised): 13 min (32 atoms, 72 k-points, 7 steps) and 19 min (16 atoms, 126 k-points, 10 steps) on 16 vCPUs (Intel Xeon).", "r²SCAN single point, with its SCF unconverged (64 atoms, 48 k-points, spin-polarised, light settings): 22 min on 16 vCPUs (Intel Xeon).", "r²SCAN single point with band energies (32 atoms, 140 k-points, bands at 126 k-points, spin-polarised): 8.3 min on 16 vCPUs (Intel Xeon).", "r²SCAN single point with density of states (32 atoms, 36 k-points, 288-point k-mesh for the density of states, spin-polarised): 2.4 min on 16 vCPUs (Intel Xeon).", "r²SCAN+SOC single point with density of states (32 atoms, 36 k-points, 288-point k-mesh for the density of states): 66 min on 16 vCPUs (Intel Xeon).", "Together these used 103 vCPU-hours."]}}